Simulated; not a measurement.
{"title": "Be dissolved in HfN", "series": ["Be in conducting nitrides, between the sites", "Be in conducting nitrides, on a metal's site", "Be in conducting nitrides, on a non-metal's site", "Guests in HfN, between the sites", "Guests in HfN, on the Hf site", "Guests in HfN, on the N site"], "method": "Plane-wave PAW DFT in our DFT code, in a neutral periodic cell of the ideal crystal, of fixed size, at 0 K, with no zero-point energy or spin–orbit coupling. The learned potential PET-OMat-S 1.0 proposed starting structures, and gives none of the values. r²SCAN relaxed them with quicker settings: a 2×2×2 k-mesh, a smearing of 0.2 eV, coarser grids, larger cores for a host's late metals, and plane waves that fade out around 390 eV. r²SCAN's energies are single points at those structures, on a 6×6×6 mesh (interpolated from a coarser one) with that cutoff at 510 eV and a search for lower electronic and magnetic states, and are extrapolated from a smearing of 0.1 eV to none. PBEsol, RPBE and optB86b-vdW gave single points on the coarse mesh, with spin only where r²SCAN has moments and with those structures stretched to each one's own lattice, and take r²SCAN's correction for the mesh.", "definitions": "A solution energy is that of putting one guest atom in the crystal, and is positive where that costs energy. The guest comes from hexagonal close-packed Be. A removed host atom goes to a reservoir at either of two limits. Each is where the host meets that pure element (hexagonal close-packed Hf; N₂ gas) or, if that comes first, where the other element's vacancies cost nothing. Each method has its own limits, which are named as in r²SCAN. These are outer bounds, which ignore antisites, the host's other compounds and any that the guest would form. A relaxation volume is by how much the defect would swell a free crystal, from the cell's pressure. The strain energy is roughly what that swelling would take off the solution energy, and hasn't been taken off. A route's highest saddle includes the making of any vacancy, and so is its activation energy in equilibrium, along its easiest direction. Routes and sites that aren't listed aren't compared, and may be lower.", "known_errors": "These solution energies haven't been checked against measurements. Interstitials' barriers in compounds haven't been checked against measurements. In compounds, activation energies were on average 51% off the measured ones, and 9 of 10 were too high. That misses our mark for the values. In tests, a final mesh 1.6 times as dense moved 9 solution energies by 0.03 eV on average (0.9% of their size, and 0.06 eV at most). Cells of twice the size moved 15 solution energies by 0.05 eV on average (1.4% of their size, and 0.19 eV at most). VASP in our DFT code's place moved 9 solution energies by 0.01 eV on average (0.3% of their size, and 0.03 eV at most).", "host": {"name": "HfN", "structure": "rock salt", "space_group": "Fm-3m (225)", "r²SCAN lattice constants, Å": [4.526, 4.526, 4.526], "r²SCAN bulk modulus, GPa": 282, "supercell": "128 sites, at least 12.8 Å from their images", "formation energy, eV per atom": {"r²SCAN": -1.88, "PBEsol": -1.88, "RPBE": -1.46, "optB86b-vdW": -1.88}, "r²SCAN mean Bader charges, e": {"Hf": 2.02, "N": -2.02}, "r²SCAN chemical potentials, in eV from the pure elements'": {"Hf-rich (where N vacancies cost nothing)": {"Hf": -0.43, "N": -3.33}, "N-rich (where Hf vacancies cost nothing)": {"Hf": -1.31, "N": -2.44}}}, "sites": {"on the Hf site": {"solution energy, eV": {"against pure Hf": {"r²SCAN": 2.33, "PBEsol": 2.69, "RPBE": 2.12, "optB86b-vdW": 2.51}, "Hf-rich (where N vacancies cost nothing)": {"r²SCAN": 1.9, "PBEsol": 2.34, "RPBE": 1.75, "optB86b-vdW": 2.19}, "N-rich (where Hf vacancies cost nothing)": {"r²SCAN": 1.02, "PBEsol": 0.44, "RPBE": 0.99, "optB86b-vdW": 0.54}}, "agreement": "r²SCAN, PBEsol, RPBE and optB86b-vdW put its value against pure Hf from 2.12 to 2.69 eV, a spread of 24% of r²SCAN's value.", "in r²SCAN": {"guest's nearest atoms' distances, Å": {"N": [1.76, 1.76, 1.76]}, "guest's Bader charge, e": 1.72, "guest's Bader volume, Å³": 2.0, "guest's moment, μB": 0.0, "relaxation volume, Å³": -3.5, "those distances in the perfect crystal, Å": {"N": [2.26, 2.26, 2.26, 2.26, 2.26, 2.26]}, "guest's distance from the site, Å": 0.76, "largest move of a host atom, Å": 0.17, "strain energy of the fixed cell, eV": 0.01, "atoms around the guest (x y z from it, Å)": "N 0.41 -1.66 -0.41; N -1.66 0.41 -0.41; N 0.41 0.41 1.67; Hf 0.44 -1.85 1.85; Hf -1.85 0.44 1.85; Hf -1.86 -1.85 -0.43; N 0.44 0.44 -2.76; N 2.76 0.44 -0.44; N 0.44 2.76 -0.44; N -1.84 -1.84 1.84; Hf 2.68 -1.78 -0.44; Hf -1.78 2.68 -0.44; Hf 0.44 -1.78 -2.68; Hf -1.78 0.44 -2.68; Hf 2.68 0.44 1.78; Hf 0.44 2.68 1.78"}}, "on the N site": {"solution energy, eV": {"against pure N": {"r²SCAN": 4.38, "PBEsol": 4.76, "RPBE": 3.65, "optB86b-vdW": 4.61}, "Hf-rich (where N vacancies cost nothing)": {"r²SCAN": 1.05, "PBEsol": 1.36, "RPBE": 1.11, "optB86b-vdW": 1.17}, "N-rich (where Hf vacancies cost nothing)": {"r²SCAN": 1.94, "PBEsol": 3.25, "RPBE": 1.88, "optB86b-vdW": 2.83}}, "agreement": "r²SCAN, PBEsol, RPBE and optB86b-vdW put its value against pure N from 3.65 to 4.76 eV, a spread of 25% of r²SCAN's value.", "in r²SCAN": {"guest's nearest atoms' distances, Å": {"Hf": [2.29, 2.29, 2.29, 2.29, 2.29, 2.29]}, "guest's Bader charge, e": -1.19, "guest's Bader volume, Å³": 11.2, "guest's moment, μB": 0.0, "relaxation volume, Å³": 6.9, "those distances in the perfect crystal, Å": {"Hf": [2.26, 2.26, 2.26, 2.26, 2.26, 2.26]}, "guest's distance from the site, Å": 0.0, "largest move of a host atom, Å": 0.04, "strain energy of the fixed cell, eV": 0.03, "atoms around the guest (x y z from it, Å)": "Hf 0.00 -2.29 0.00; Hf 0.00 0.00 2.29; Hf 2.29 0.00 0.00; Hf -2.29 0.00 0.00; Hf 0.00 2.29 0.00; Hf 0.00 0.00 -2.29; N 2.29 0.00 -2.29; N -2.29 2.29 0.00; N 0.00 -2.29 2.29; N -2.29 0.00 2.29; N 0.00 2.29 -2.29; N 2.29 -2.29 0.00; N -2.29 0.00 -2.29; N 2.29 2.29 0.00; N 0.00 2.29 2.29; N 2.29 0.00 2.29; N 0.00 -2.29 -2.29; N -2.29 -2.29 0.00"}}, "added, as an interstitial": {"solution energy, eV": {"r²SCAN": 4.87, "PBEsol": 5.17, "RPBE": 4.61, "optB86b-vdW": 5.08}, "agreement": "r²SCAN, PBEsol, RPBE and optB86b-vdW put it from 4.61 to 5.17 eV, a spread of 11% of r²SCAN's value.", "in r²SCAN": {"form": "The guest is on a site of N, 0.06 Å from its centre. An atom of N lies off the sites, 1.55 Å from the guest.", "guest's nearest atoms' distances, Å": {"N": [1.55]}, "guest's Bader charge, e": -0.4, "guest's Bader volume, Å³": 8.8, "guest's moment, μB": 0.0, "relaxation volume, Å³": 16.1, "atoms around the guest (x y z from it, Å)": "N 0.90 -0.89 -0.90; Hf -2.34 0.05 0.05; Hf -0.04 0.04 2.34; Hf -0.04 2.34 0.04; Hf -0.11 -2.34 0.10; Hf -0.11 0.10 -2.34; Hf 2.35 0.11 0.11; N -0.04 -2.27 2.34; N -0.04 2.34 -2.27; N -2.34 0.04 -2.27; N -2.34 -2.27 0.04; N 2.27 0.03 2.34; N 2.27 2.34 0.03; N -2.32 0.03 2.32; N -2.32 2.32 0.03; N -0.03 2.33 2.33; N 2.39 0.18 -2.39; N 2.39 -2.39 0.18; N -0.19 -2.39 -2.39", "strain energy of the fixed cell, eV": 0.15}}}, "compared": {"Hf-rich (where N vacancies cost nothing)": {"lowest of these sites": {"r²SCAN": "N site", "PBEsol": "N site", "RPBE": "N site", "optB86b-vdW": "N site"}, "each route's highest saddle over the guest on its lowest site, or in a pair with a vacancy where that lies lower, eV": {"as an interstitial": {"r²SCAN": 5.95, "PBEsol": 5.48, "RPBE": 5.52, "optB86b-vdW": 5.57}, "by Hf vacancies": {"r²SCAN": 5.12, "PBEsol": 6.39, "RPBE": 4.5, "optB86b-vdW": 6.09}, "by N vacancies": {"r²SCAN": 4.05, "PBEsol": 4.02, "RPBE": 3.83, "optB86b-vdW": 3.96}}, "such a pair's depth under the lowest site, with its vacancy paid for and with no clusters, eV": {"on N sites": {"r²SCAN": 0.18, "PBEsol": 0.25, "RPBE": 0.2, "optB86b-vdW": 0.23}}, "lowest of these routes": {"r²SCAN": "by N vacancies", "PBEsol": "by N vacancies", "RPBE": "by N vacancies", "optB86b-vdW": "by N vacancies"}}, "N-rich (where Hf vacancies cost nothing)": {"lowest of these sites": {"r²SCAN": "Hf site", "PBEsol": "Hf site", "RPBE": "Hf site", "optB86b-vdW": "Hf site"}, "each route's highest saddle over the guest on its lowest site, or in a pair with a vacancy where that lies lower, eV": {"as an interstitial": {"r²SCAN": 6.15, "PBEsol": 6.41, "RPBE": 5.8, "optB86b-vdW": 6.29}, "by Hf vacancies": {"r²SCAN": 3.54, "PBEsol": 3.53, "RPBE": 3.24, "optB86b-vdW": 3.49}, "by N vacancies": {"r²SCAN": 6.02, "PBEsol": 8.74, "RPBE": 5.65, "optB86b-vdW": 8.0}}, "such a pair's depth under the lowest site, with its vacancy paid for and with no clusters, eV": {"on Hf sites": {"r²SCAN": 0.34, "PBEsol": 0.27, "RPBE": 0.36, "optB86b-vdW": 0.31}}, "lowest of these routes": {"r²SCAN": "by Hf vacancies", "PBEsol": "by Hf vacancies", "RPBE": "by Hf vacancies", "optB86b-vdW": "by Hf vacancies"}}}, "run_times": ["r²SCAN relaxation of the perfect supercell, in our DFT code (128 atoms): 129 s on 16 vCPUs (AMD EPYC).", "r²SCAN single points at the full cutoff, on the fine mesh with a search for lower electronic states, and on the coarse mesh, in our DFT code, 6 runs (128 to 129 atoms): 47 to 59 s each on one H100.", "single points in PBEsol, RPBE, optB86b-vdW, in our DFT code (128 atoms): 206 s on 8 vCPUs (AMD EPYC).", "relaxations of a reference crystal or molecule in each functional, in our DFT code, 8 runs (2 atoms): 6 to 22 s each on 8 vCPUs (AMD EPYC).", "a search for single sites' forms with the learned potential PET-OMat-S 1.0, which only proposes structures, 2 runs (128 atoms): 72 to 118 s each on 4 vCPUs (AMD EPYC).", "r²SCAN relaxations of one site, in our DFT code, 2 runs (128 atoms): 241 to 244 s each on 8 vCPUs (AMD EPYC 9755, Intel Xeon 6975P-C).", "single points in PBEsol, RPBE, optB86b-vdW, in our DFT code, 3 runs (128 to 129 atoms): 15 to 26 s each on one H100.", "a search for forms and paths with the learned potential PET-OMat-S 1.0, which only proposes structures (129 atoms): 821 s on 8 vCPUs (AMD EPYC).", "a stretch of the search for the lowest path, which is many r²SCAN relaxations and elastic bands, in our DFT code (129 atoms): 101 s on one H100."]}